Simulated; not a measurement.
{"stack_from_the_bottom_up": "Ti-terminated TiN(111) | Cu(111)", "subject": "The electrical resistance and the adhesion of a clean, sharp join of two conductors, as at the floor of a via in a chip's wiring.", "series": ["Sharp joins of Cu and TiN (what changes is their faces or their orientation, and with those the strains of the match)", "Sharp joins with Ti-terminated TiN(111) (what changes is the other conductor, and with it the match of the lattices)", "Sharp joins with Cu(111) (what changes is the other conductor, and with it the match of the lattices)"], "method": {"structure": "Plane-wave PAW r²SCAN in our DFT code, at 0 K, with a smooth cutoff centred on 510 eV and no spin–orbit coupling. The slab has 146 atoms and 71 Å², with vacuum beyond it and a dipole correction. Its crystals share one plane lattice, at which each bulk was relaxed along the normal. Each lead's outer planes keep that bulk's spacing, and the upper ones move as one block. The rest was relaxed with 12 k-points in the plane and 0.2 eV of Gaussian smearing, with spin. The candidate forms were ranked without spin, and only the lowest few were tried with it.", "search": "The learned potentials PET-MAD-XS and PET-MAD proposed forms, in 360 relaxations and short anneals. Those varied each crystal's translation and twin, and the number of each lead's atoms at its face (by whole formula units), which come from or go to its bulk. 2 of 2 independent searches ended within 0.01 J/m² of PET-MAD's lowest. r²SCAN relaxed 6 forms, and the lowest that kept both leads' crystals whole is given. The faces, their terminations and orientation, and the repeat were chosen, and not searched. The interfaces were kept sharp, so mixing and reaction weren't tried.", "resistance": "Landauer transmission at zero bias between two semi-infinite perfect crystals, from plane-wave PAW DFT in our DFT code, in r²SCAN, PBEsol and LAK (the meta-GGA of Lebeda, Aschebrock and Kümmel), all on one structure. The junction's potential comes from a slab of 283 atoms, with about 15 Å or more of each crystal, k-points that span 38 Å or more, a Gaussian smearing of 0.1 eV and no search for lower electronic states. Each crystal's potential comes from a bulk run of its own. The plane waves fade out smoothly around 510 eV in r²SCAN, 480 eV in PBEsol and 570 eV in LAK. The conductance per area, G, is averaged over the electrons' energies at 300 K, with the atoms at rest, and is summed over 74 inequivalent k-points in r²SCAN, on a fixed mesh of 12×12. With G₁ and G₂ the perfect crystals' ballistic conductances, the specific resistance is 1/G − (1/G₁ + 1/G₂)/2, a formula that takes the arriving electrons' directions to be randomised. 1 fΩ m² is 10⁻¹⁵ Ω m².", "adhesion": "The work of adhesion parts two materials. A bare lead is left with a perfect, pure face, for which any atoms come from or go to its bulk. Each half keeps the stack's plane lattice, and was shaken and relaxed by r²SCAN, with no search for reconstructions. The energies are single points with 28 k-points and 0.15 eV of smearing, extrapolated to none, each with a search for lower electronic states, which tries other magnetic orders in r²SCAN only. PBEsol and RPBE use r²SCAN's structures, scaled evenly to their own mean volume of the two leads."}, "checks_and_errors": {"resistance": "This method missed its lab check. On sharp joins of 27 pairs of elemental metals, the main method differed from the resistances measured in cold, mostly sputtered multilayers by a factor of 1.8 on average, with 16 too high, and several off by over threefold. A magnet counted by a quarter of the sum of its two spins' resistances. Without the 4 pairs that mix most in those samples the mean factor was 1.6. Where two pairs' measurements differ by over 75%, it ordered them rightly 83% of the time. Through a layer of h-BN it was many orders of magnitude under the one measurement, whose transferred sheet may not have been in clean contact. We found no usable measurement for a conducting liner, a residue or a compound's join. As a second code, SIESTA with TBtrans repeated 88 of our smaller junctions in PBEsol, on the same structures and by the same formula. Of those, 53 had a liner or residue, and 81 were drawn at random. It gave no result on 2 more. It hadn't finished 2 more. Our DFT code's whole resistance differed from SIESTA's by a median 1.9%, and by at most 17%.", "adhesion": "Works of adhesion missed our lab check, on 12 similar pairs, nearly all with Cu. Clean cells at 0 K differed from the measurements, most of which were made hot, by 99% of their size on average (10 too high).", "our_tests_of_these_stacks": "In 12 stacks, longer leads with refined k-points moved the resistance by under 4%, but by 9% through graphene. In eight, denser k-points moved the work by under 1%. Relaxing 4 Å more of each lead moved the work by up to 3%, and the resistance by up to 4% in six joins and by 5, 9 and 21% through three crystalline films. In 12 joins drawn at random, a search of twice the effort from another seed found a form over 0.01 J/m² lower once, by 0.02 J/m². Another orientation can change both values far more. ", "limits": "A real join is often rough, mixed or contaminated. A small repeat has no widely spaced misfit dislocations, and fixes the crystals' orientation and strain."}, "layers_in_r²SCAN": {"lower TiN": {"crystal": "rock salt", "surface_cells": 9, "principal_strains_in_the_plane_percent": [0.8, 0.8], "strain_along_the_normal_percent": -0.5}, "upper Cu": {"crystal": "fcc", "surface_cells": 13, "principal_strains_in_the_plane_percent": [-0.8, -0.8], "strain_along_the_normal_percent": 0.5, "least_angle_between_its_closest_rows_of_metal_atoms_and_those_of_the_crystal_below_deg": 14}, "atoms_added_to_the_lower_and_the_upper_lead's_perfect_face": [0, 0]}, "resistance": {"by_method": {"r²SCAN": {"specific_resistance_fOhm_m2": 1.45, "conductance_per_fOhm_m2": 0.4384, "perfect_crystal's_ballistic_conductance_per_fOhm_m2": {"lower TiN": 1.32, "upper Cu": 1.11}, "percent_of_channels_reflected": {"lower TiN": 66.8, "upper Cu": 60.7}, "percent_that_must_reflect_for_want_of_a_channel_at_the_same_wavevector_of_this_cell": {"lower TiN": 16.0, "upper Cu": 0.0}, "change_in_the_resistance_on_every_other_k_point_percent": 0.9}, "PBEsol": {"specific_resistance_fOhm_m2": 1.51, "conductance_per_fOhm_m2": 0.4281, "perfect_crystal's_ballistic_conductance_per_fOhm_m2": {"lower TiN": 1.32, "upper Cu": 1.11}, "percent_of_channels_reflected": {"lower TiN": 67.6, "upper Cu": 61.6}, "percent_that_must_reflect_for_want_of_a_channel_at_the_same_wavevector_of_this_cell": {"lower TiN": 16.0, "upper Cu": 0.0}, "change_in_the_resistance_on_every_other_k_point_percent": 1.1}, "LAK": {"specific_resistance_fOhm_m2": 1.43, "conductance_per_fOhm_m2": 0.4432, "perfect_crystal's_ballistic_conductance_per_fOhm_m2": {"lower TiN": 1.32, "upper Cu": 1.11}, "percent_of_channels_reflected": {"lower TiN": 66.5, "upper Cu": 60.2}, "percent_that_must_reflect_for_want_of_a_channel_at_the_same_wavevector_of_this_cell": {"lower TiN": 16.0, "upper Cu": 0.0}, "change_in_the_resistance_on_every_other_k_point_percent": 0.7}}, "range_across_methods_as_percent_of_their_mean": 5.4, "what_it_adds_to_a_via_of_10_by_10_nm_in_r²SCAN_ohm": 14.5, "specific_resistance_if_the_join_scattered_every_electron_at_random_from_r²SCAN's_leads_fOhm_m2": 0.827}, "adhesion": {"lower TiN | upper Cu": {"work_of_adhesion_J_m2": {"r²SCAN": 3.71, "PBEsol": 3.91, "RPBE": 3.04}, "work_functions_of_the_parted_faces_in_r²SCAN_eV": {"lower half": 4.49, "upper half": 4.89}}}, "other_low_forms": [{"r²SCAN_energy_over_the_given_form_J_m2": 0.01, "r²SCAN_specific_resistance_fOhm_m2": 1.49}], "bonds_and_charges_in_r²SCAN": {"lower TiN | upper Cu": {"spacing_of_the_two_first_layers_A": 2.24, "their_ranges_of_heights_A": [0.04, 0.31], "pairs_of_the_two_materials": {"N-Cu": {"shortest_A": 3.33}, "Ti-Cu": {"shortest_A": 2.45, "within_3.32_A": {"per_nm2": 49.4, "mean_A": 2.83}}}, "atoms_at_the_interface": {"lower TiN": {"Ti": {"atoms": 9, "mean_bader_charge_e": 1.47, "mean_hirshfeld_moment_muB": 0.1}}, "upper Cu": {"Cu": {"atoms": 13, "mean_bader_charge_e": -0.33, "mean_hirshfeld_moment_muB": 0.01}}}}, "the leads' deeper relaxed planes": {"lower TiN": {"N": {"atoms": 18, "mean_bader_charge_e": -1.85, "mean_hirshfeld_moment_muB": 0.01}, "Ti": {"atoms": 18, "mean_bader_charge_e": 1.82, "mean_hirshfeld_moment_muB": 0.08}}, "upper Cu": {"Cu": {"atoms": 26, "mean_bader_charge_e": 0.0, "mean_hirshfeld_moment_muB": 0.0}}}, "net_bader_charge_e_per_nm2": {"lower TiN": 6.2, "upper Cu": -6.2}}, "notes": ["r²SCAN found moments of up to 1.0 μB in the stack and 1.0 μB in the lower half, counting the slab's far faces.", "PBEsol found moments of up to 0.7 μB in the stack and 0.7 μB in the lower half, counting the slab's far faces.", "RPBE found moments of up to 0.8 μB in the stack and 0.8 μB in the lower half, counting the slab's far faces."], "structure": {"about": "The relaxed slab. Its first 36 atoms and its next 26 are perfect crystal, which the lower and the upper lead continue.", "cell_A": [[9.0472, 0.0, 0.0], [-4.5236, 7.8351, 0.0], [0.0, 0.0, 34.0]], "atoms_A": [["N", 4.524, 2.612, 10.147], ["N", 3.016, 5.223, 10.147], ["N", 6.031, 0.0, 10.147], ["N", -1.508, 2.612, 10.147], ["N", -3.016, 5.223, 10.147], ["N", 0.0, 0.0, 10.147], ["N", 1.508, 2.612, 10.147], ["N", 0.0, 5.223, 10.147], ["N", 3.016, 0.0, 10.147], ["Ti", 3.016, 1.741, 8.931], ["Ti", 1.508, 4.353, 8.931], ["Ti", 0.0, 6.964, 8.931], ["Ti", 6.031, 1.741, 8.931], ["Ti", 4.524, 4.353, 8.931], ["Ti", 3.016, 6.964, 8.931], ["Ti", 0.0, 1.741, 8.931], ["Ti", -1.508, 4.353, 8.931], ["Ti", -3.016, 6.964, 8.931], ["N", 3.016, 3.482, 7.716], ["N", 1.508, 6.094, 7.716], ["N", 4.524, 0.871, 7.716], ["N", 6.031, 3.482, 7.716], ["N", 4.524, 6.094, 7.716], ["N", 7.539, 0.871, 7.716], ["N", 0.0, 3.482, 7.716], ["N", -1.508, 6.094, 7.716], ["N", 1.508, 0.871, 7.716], ["Ti", 1.508, 2.612, 6.5], ["Ti", 0.0, 5.223, 6.5], ["Ti", 3.016, 0.0, 6.5], ["Ti", 4.524, 2.612, 6.5], ["Ti", 3.016, 5.223, 6.5], ["Ti", 6.031, 0.0, 6.5], ["Ti", -1.508, 2.612, 6.5], ["Ti", -3.016, 5.223, 6.5], ["Ti", 0.0, 0.0, 6.5], ["Cu", -1.758, 5.192, 24.628], ["Cu", 0.678, 4.589, 24.628], ["Cu", 3.114, 3.986, 24.628], ["Cu", 5.549, 3.383, 24.628], ["Cu", -1.062, 2.781, 24.628], ["Cu", 1.374, 2.178, 24.628], ["Cu", 3.809, 1.575, 24.628], ["Cu", 6.245, 0.973, 24.628], ["Cu", 8.681, 0.37, 24.628], ["Cu", -2.454, 7.602, 24.628], ["Cu", -0.018, 7.0, 24.628], ["Cu", 2.418, 6.397, 24.628], ["Cu", 4.853, 5.794, 24.628], ["Cu", 5.897, 4.79, 26.703], ["Cu", -0.714, 4.187, 26.703], ["Cu", 1.722, 3.584, 26.703], ["Cu", 4.157, 2.982, 26.703], ["Cu", 6.593, 2.379, 26.703], ["Cu", -0.018, 1.776, 26.703], ["Cu", 2.418, 1.174, 26.703], ["Cu", 4.853, 0.571, 26.703], ["Cu", 2.766, 7.803, 26.703], ["Cu", -3.846, 7.201, 26.703], ["Cu", -1.41, 6.598, 26.703], ["Cu", 1.026, 5.995, 26.703], ["Cu", 3.462, 5.392, 26.703], ["Ti", 3.047, 6.985, 16.146], ["Ti", 6.031, 1.774, 16.146], ["Ti", 4.524, 4.353, 16.129], ["Ti", -3.041, 6.951, 16.142], ["Ti", 0.0, 1.741, 16.13], ["Ti", -1.505, 4.32, 16.147], ["Ti", -0.002, 6.956, 16.167], ["Ti", 2.982, 1.754, 16.147], ["Ti", 1.53, 4.335, 16.143], ["N", 7.531, 0.879, 15.034], ["N", 6.033, 3.488, 15.021], ["N", 4.518, 6.092, 15.022], ["N", 1.504, 0.86, 15.032], ["N", 0.01, 3.484, 15.031], ["N", -1.507, 6.088, 15.058], ["N", 4.518, 0.869, 15.065], ["N", 3.02, 3.477, 15.023], ["N", 1.513, 6.097, 15.061], ["Ti", 6.026, 0.0, 13.826], ["Ti", 4.521, 2.608, 13.816], ["Ti", 3.014, 5.227, 13.816], ["Ti", -0.002, -0.001, 13.805], ["Ti", -1.509, 2.613, 13.807], ["Ti", -3.012, 5.223, 13.816], ["Ti", 3.019, -0.005, 13.824], ["Ti", 1.51, 2.61, 13.806], ["Ti", 0.002, 5.229, 13.823], ["N", 6.031, 1.738, 12.578], ["N", 4.523, 4.352, 12.576], ["N", 3.011, 6.966, 12.578], ["N", 0.0, 1.741, 12.571], ["N", -1.505, 4.355, 12.577], ["N", -3.014, 6.965, 12.577], ["N", 3.017, 1.737, 12.578], ["N", 1.506, 4.354, 12.577], ["N", 0.0, 6.964, 12.584], ["Ti", 4.523, 0.87, 11.374], ["Ti", 3.016, 3.482, 11.37], ["Ti", 1.508, 6.095, 11.374], ["Ti", 7.538, 0.87, 11.371], ["Ti", 6.031, 3.482, 11.37], ["Ti", 4.523, 6.093, 11.37], ["Ti", 1.509, 0.87, 11.371], ["Ti", 0.0, 3.483, 11.371], ["Ti", -1.508, 6.094, 11.373], ["Cu", 2.313, 6.185, 18.419], ["Cu", 4.786, 5.82, 18.333], ["Cu", -1.882, 5.411, 18.403], ["Cu", 0.44, 4.618, 18.381], ["Cu", 3.14, 3.917, 18.337], ["Cu", 5.641, 3.436, 18.336], ["Cu", -1.11, 2.733, 18.307], ["Cu", 1.383, 2.279, 18.301], ["Cu", 4.073, 1.609, 18.415], ["Cu", 6.379, 0.765, 18.4], ["Cu", 8.77, 0.323, 18.31], ["Cu", -2.317, 7.824, 18.38], ["Cu", -0.01, 7.027, 18.613], ["Cu", 1.022, 5.974, 20.563], ["Cu", 3.48, 5.379, 20.478], ["Cu", 5.886, 4.794, 20.473], ["Cu", -0.766, 4.184, 20.479], ["Cu", 1.706, 3.614, 20.441], ["Cu", 4.177, 3.008, 20.48], ["Cu", 6.596, 2.355, 20.446], ["Cu", -0.008, 1.778, 20.424], ["Cu", 2.449, 1.236, 20.481], ["Cu", 4.89, 0.59, 20.57], ["Cu", 2.811, 7.758, 20.491], ["Cu", -3.807, 7.21, 20.442], ["Cu", -1.425, 6.624, 20.56], ["Cu", -0.368, 5.593, 22.584], ["Cu", 2.083, 4.991, 22.57], ["Cu", 4.511, 4.396, 22.565], ["Cu", -2.107, 3.786, 22.554], ["Cu", 0.333, 3.187, 22.535], ["Cu", 2.768, 2.598, 22.554], ["Cu", 5.21, 1.998, 22.573], ["Cu", 7.647, 1.381, 22.539], ["Cu", 1.031, 0.782, 22.536], ["Cu", 3.462, 0.187, 22.584], ["Cu", 1.389, 7.408, 22.586], ["Cu", 3.826, 6.803, 22.557], ["Cu", -2.808, 6.2, 22.57]]}, "run_times": ["r²SCAN relaxation of a bulk crystal, in our DFT code, 2 runs (1 to 2 atoms): 4 to 5 s each on 8 vCPUs (AMD EPYC).", "r²SCAN relaxation of the bulk crystals on their common plane lattice, in our DFT code (2 atoms): 27 s on 16 vCPUs (Intel Xeon 6975P-C).", "search for the stack's forms with the learned potentials PET-MAD-XS and PET-MAD, 2 runs (146 atoms): 591 to 755 s each on 16 vCPUs (AMD EPYC).", "r²SCAN relaxation of the stack, in our DFT code, 8 runs (144 to 146 atoms): 27 to 102 s each on one H100.", "r²SCAN single point of a strained bulk crystal, in our DFT code (1 atoms): 23 s on 16 vCPUs (AMD EPYC).", "r²SCAN single point, in our DFT code, 5 runs (81 to 146 atoms): 155 to 428 s each on one H100.", "r²SCAN relaxation of one of the parted halves, in our DFT code, 2 runs (65 to 81 atoms): 184 to 263 s each on 16 vCPUs (Intel Xeon).", "r²SCAN single point, in our DFT code, 2 runs (65 to 81 atoms): 1,650 to 8,918 s each on 16 vCPUs (Intel Xeon, Intel Xeon 6975P-C).", "r²SCAN relaxation of one of the parted halves, in our DFT code (81 atoms): 60 s on one H100.", "PBEsol relaxation of a bulk crystal, in our DFT code (2 atoms): 7 s on 16 vCPUs (AMD EPYC).", "PBEsol relaxation of a bulk crystal, in our DFT code (1 atoms): 6 s on 8 vCPUs (AMD EPYC).", "PBEsol single point, in our DFT code, 2 runs (81 to 146 atoms): 34 to 87 s each on one H100.", "RPBE relaxation of a bulk crystal, in our DFT code (2 atoms): 6 s on 16 vCPUs (Intel Xeon 6975P-C).", "RPBE relaxation of a bulk crystal, in our DFT code (1 atoms): 6 s on 8 vCPUs (AMD EPYC).", "RPBE single point, in our DFT code, 2 runs (81 to 146 atoms): 26 to 59 s each on one H100.", "PBEsol single point, in our DFT code (65 atoms): 666 s on 16 vCPUs (Intel Xeon).", "RPBE single point, in our DFT code (65 atoms): 1,112 s on 16 vCPUs (AMD EPYC 9755).", "r²SCAN transmission in our DFT code, 2 runs (283 atoms): 142 to 148 s each on one H100.", "PBEsol transmission in our DFT code (283 atoms): 123 s on one H100.", "LAK transmission in our DFT code (283 atoms): 169 s on one H100."]}